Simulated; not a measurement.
{"formula": "C11H4Cl2F3N5O3S4", "space_group": "P-1", "property": "electric field gradients and quadrupole couplings", "method": {"name": "r²SCAN+rVV10", "program": "dft", "known_error": "In our tests on 74 crystals, 83 quadrupole couplings of various elements lay typically 10% from the measured ones, and within 25% four times in five, though small ones can be far off."}, "notes": ["The gradients are for atoms at rest. Vzz is the tensor's principal value of largest size. A coupling is the size of eQVzz/h, for the isotope's tabulated quadrupole moment Q (Stone, IAEA, INDC(NDS)-0833, 2021). A site's number counts its element's sites in the structure's order.", "Our tests had no ²H, and no ¹⁴N in a molecule. Where water or a CH₃, NH₃ or NH₄ group turns, a measured coupling is an average, and can be far smaller."], "caution": "Some of these results are doubtful; see the notes after them.", "structure": {"cell": {"a": 8.115, "b": 8.509, "c": 12.548, "alpha": 84.09, "beta": 75.32, "gamma": 86.81}, "sites": [["C", "2i", 0.0034, 0.2196, 0.3885], ["C", "2i", 0.0524, 0.1822, 0.2071], ["C", "2i", 0.072, 0.9342, 0.7644], ["C", "2i", 0.0891, 0.6637, 0.3016], ["C", "2i", 0.0904, 0.7356, 0.3947], ["C", "2i", 0.129, 0.8896, 0.582], ["C", "2i", 0.2026, 0.7146, 0.2019], ["C", "2i", 0.2118, 0.8539, 0.3943], ["C", "2i", 0.3162, 0.8384, 0.1982], ["C", "2i", 0.407, 0.4886, 0.6639], ["C", "2i", 0.4513, 0.0158, 0.2902], ["H", "2i", -0.0026, 0.5756, 0.3027], ["H", "2i", 0.395, 0.1351, 0.2853], ["H", "2i", 0.4456, 0.9983, 0.7826], ["H", "2i", 0.4976, -0.005, 0.3644], ["O", "2i", 0.1254, 0.4785, 0.8185], ["O", "2i", 0.329, 0.6772, 0.8221], ["O", "2i", 0.3919, 0.3975, 0.8694], ["N", "2i", 0.0904, 0.2552, 0.2852], ["N", "2i", 0.1598, 0.9675, 0.6623], ["N", "2i", 0.2265, 0.9256, 0.4785], ["N", "2i", 0.3237, 0.8982, 0.2943], ["N", "2i", 0.4102, 0.8947, 0.1019], ["S", "2i", 0.0667, 0.3142, 0.4871], ["S", "2i", 0.2137, 0.6499, 0.0767], ["S", "2i", 0.3014, 0.5128, 0.8105], ["S", "2i", 0.3943, 0.8103, -0.0034], ["Cl", "2i", 0.1098, 0.0422, 0.8638], ["Cl", "2i", 0.159, 0.2348, 0.0732], ["F", "2i", 0.3377, 0.5877, 0.5953], ["F", "2i", 0.3912, 0.3409, 0.6406], ["F", "2i", 0.4265, 0.4826, 0.3587]], "relaxed_in": "r²SCAN+rVV10", "starting_structure": "a measured one from the Crystallography Open Database"}, "values": {"sites": {"C1": {"Vzz_1e21_V_per_m2": -1.43, "asymmetry": 0.16}, "C2": {"Vzz_1e21_V_per_m2": -1.72, "asymmetry": 0.76}, "C3": {"Vzz_1e21_V_per_m2": -2.09, "asymmetry": 0.45}, "C4": {"Vzz_1e21_V_per_m2": 2.26, "asymmetry": 0.74}, "C5": {"Vzz_1e21_V_per_m2": -2.29, "asymmetry": 0.51}, "C6": {"Vzz_1e21_V_per_m2": 1.63, "asymmetry": 0.3}, "C7": {"Vzz_1e21_V_per_m2": -2.31, "asymmetry": 0.52}, "C8": {"Vzz_1e21_V_per_m2": -1.91, "asymmetry": 0.8}, "C9": {"Vzz_1e21_V_per_m2": -1.2, "asymmetry": 0.54}, "C10": {"Vzz_1e21_V_per_m2": -4.13, "asymmetry": 0.03}, "C11": {"Vzz_1e21_V_per_m2": 4.46, "asymmetry": 0.17}, "H1": {"Vzz_1e21_V_per_m2": 2.74, "asymmetry": 0.09, "isotope": "2H", "quadrupole_coupling_size_MHz": 0.189, "highest_NQR_line_MHz": 0.146}, "H2": {"Vzz_1e21_V_per_m2": 2.71, "asymmetry": 0.08, "isotope": "2H", "quadrupole_coupling_size_MHz": 0.188, "highest_NQR_line_MHz": 0.144}, "H3": {"Vzz_1e21_V_per_m2": 2.79, "asymmetry": 0.09, "isotope": "2H", "quadrupole_coupling_size_MHz": 0.193, "highest_NQR_line_MHz": 0.149}, "H4": {"Vzz_1e21_V_per_m2": 2.76, "asymmetry": 0.1, "isotope": "2H", "quadrupole_coupling_size_MHz": 0.191, "highest_NQR_line_MHz": 0.148}, "O1": {"Vzz_1e21_V_per_m2": 11.8, "asymmetry": 0.35, "isotope": "17O", "quadrupole_coupling_size_MHz": 7.3, "highest_NQR_line_MHz": 2.14}, "O2": {"Vzz_1e21_V_per_m2": 11.7, "asymmetry": 0.41, "isotope": "17O", "quadrupole_coupling_size_MHz": 7.26, "highest_NQR_line_MHz": 2.11}, "O3": {"Vzz_1e21_V_per_m2": 11.5, "asymmetry": 0.34, "isotope": "17O", "quadrupole_coupling_size_MHz": 7.14, "highest_NQR_line_MHz": 2.09}, "N1": {"Vzz_1e21_V_per_m2": -9.59, "asymmetry": 0.13, "isotope": "14N", "quadrupole_coupling_size_MHz": 4.74, "highest_NQR_line_MHz": 3.71}, "N2": {"Vzz_1e21_V_per_m2": -9.39, "asymmetry": 0.17, "isotope": "14N", "quadrupole_coupling_size_MHz": 4.64, "highest_NQR_line_MHz": 3.67}, "N3": {"Vzz_1e21_V_per_m2": -8.52, "asymmetry": 0.27, "isotope": "14N", "quadrupole_coupling_size_MHz": 4.21, "highest_NQR_line_MHz": 3.44}, "N4": {"Vzz_1e21_V_per_m2": -6.9, "asymmetry": 0.17, "isotope": "14N", "quadrupole_coupling_size_MHz": 3.41, "highest_NQR_line_MHz": 2.7}, "N5": {"Vzz_1e21_V_per_m2": -7.15, "asymmetry": 0.45, "isotope": "14N", "quadrupole_coupling_size_MHz": 3.53, "highest_NQR_line_MHz": 3.04}, "S1": {"Vzz_1e21_V_per_m2": 17.3, "asymmetry": 0.81, "isotope": "33S", "quadrupole_coupling_size_MHz": 29.1, "highest_NQR_line_MHz": 16.1}, "S2": {"Vzz_1e21_V_per_m2": 15.8, "asymmetry": 0.56, "isotope": "33S", "quadrupole_coupling_size_MHz": 26.5, "highest_NQR_line_MHz": 14.0}, "S3": {"Vzz_1e21_V_per_m2": 3.09, "asymmetry": 0.25, "isotope": "33S", "quadrupole_coupling_size_MHz": 5.19, "highest_NQR_line_MHz": 2.62}, "S4": {"Vzz_1e21_V_per_m2": 22.3, "asymmetry": 0.66, "isotope": "33S", "quadrupole_coupling_size_MHz": 37.4, "highest_NQR_line_MHz": 20.0}, "Cl1": {"Vzz_1e21_V_per_m2": 35.4, "asymmetry": 0.23, "Vzz_axis": "towards a neighbouring C", "isotope": "35Cl", "quadrupole_coupling_size_MHz": 69.9, "highest_NQR_line_MHz": 35.3}, "Cl2": {"Vzz_1e21_V_per_m2": 35.9, "asymmetry": 0.2, "Vzz_axis": "towards a neighbouring C", "isotope": "35Cl", "quadrupole_coupling_size_MHz": 70.9, "highest_NQR_line_MHz": 35.7}, "F1": {"Vzz_1e21_V_per_m2": 27.1, "asymmetry": 0.01}, "F2": {"Vzz_1e21_V_per_m2": 27.2, "asymmetry": 0.02}, "F3": {"Vzz_1e21_V_per_m2": 27.2, "asymmetry": 0.02}}}, "ground_state": {"method": "r²SCAN+rVV10", "program": "dft", "energy_above_hull_meV_per_atom": 256, "magnetic_order": "none"}, "notes_on_the_results": {"notes": ["By Löwdin's projections, Cl1's p orbital along the axis of Vzz holds 1.25 electrons, and the two across it 1.92 each on average; Cl2's p orbital along the axis of Vzz holds 1.24 electrons, and the two across it 1.91 each on average. These counts move charge from anions to cations, so they compare only between sites with like neighbours, and to about 0.03 electron. In our tests such counts followed large changes of a gradient, but not always those of about 10%.", "Where the asymmetry is near 1, Vzz's sign and axis say little.", "The remaining notes are on the crystal's structure and ground state.", "In our tests on crystals of molecules, so narrow a gap in r²SCAN+rVV10 was typically 25 to 40% narrower than HSE06's, which may itself be too narrow."]}, "run_times": {"this_property": ["r²SCAN+rVV10 single point with electric field gradients (64 atoms, 60 k-points): 55 s on 16 vCPUs (Intel Xeon).", "r²SCAN+rVV10 single point (64 atoms, 60 k-points): 2.0 min on 16 vCPUs (Intel Xeon).", "Together these used 47 vCPU-minutes."]}}